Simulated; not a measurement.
{"formula": "Sc2Mo3Si4", "space_group": "Pnma", "property": "plasma frequency and Fermi velocity", "method": {"name": "r²SCAN", "program": "The DFT code and BoltzTraP2 26.3.1", "known_error": "In our tests on 28 metals, its plasma frequencies missed the measured ones by 13% in the median and were mostly too high, most of all in the magnets Fe and FeSn, at 1.7 and 2.6 times the measured."}, "notes": ["BoltzTraP2 interpolated the bands from 1160 irreducible k-points. The sums over the Fermi surface are at 300 K, without spin–orbit coupling. The plasma frequency is Drude's, unscreened. All electrons are taken to have one mean free path λ, which isn't calculated. Correlations that make electrons heavier are left out."], "caution": "Some of these results are doubtful; see the notes after them.", "values": {"plasma_frequency_eV": 0.86, "rms_fermi_velocity_1e5_m_per_s": 1.36, "resistivity_times_mean_free_path_1e-16_ohm_m2": 99.7, "lowest_plasma_frequency_eV": 0.7, "highest_plasma_frequency_eV": 1.04, "resistivity_times_mean_free_path_along_best_axis_1e-16_ohm_m2": 69.2, "resistivity_times_mean_free_path_along_worst_axis_1e-16_ohm_m2": 136}, "structure": {"cell": {"a": 6.539, "b": 12.628, "c": 6.774}, "sites": [["Sc", "8d", 0.0032, 0.0929, 0.1697], ["Mo", "4c", 0.1651, 0.25, 0.4943], ["Mo", "8d", 0.1708, 0.6236, 0.3334], ["Si", "4c", 0.0329, 0.25, 0.8749], ["Si", "4c", 0.299, 0.25, 0.1383], ["Si", "8d", 0.1642, 0.0449, 0.5372]], "relaxed_in": "r²SCAN", "starting_structure": "a calculated one from the Materials Project"}, "ground_state": {"method": "r²SCAN", "program": "dft", "energy_above_hull_meV_per_atom": 0, "magnetic_order": "none"}, "notes_on_the_results": {"notes": ["The plasma frequency is 1.04 eV along b, 0.79 along a and 0.70 along c, with a root mean square of 0.86. On their own k-mesh, these sums have 0.23 states per eV and atom at the Fermi level.", "The resistivity times λ is 69.2 × 10⁻¹⁶ Ω m² along b, 121 along a and 136 along c, with a harmonic mean of 99.7.", "In this method it has few carriers, whose number rests on a slight overlap of the bands, so these figures are only rough.", "The remaining notes are on the crystal's structure and ground state.", "Learned potentials relaxed some other structures of this formula and put them higher, and DFT didn't calculate them, so one may still be lower."]}, "run_times": {"this_property": ["r²SCAN single point with band energies, 10 runs (36 atoms, 90 k-points): from 27 s (bands at 36 k-points) to 4.4 min (bands at 580 k-points) on 16 vCPUs (AMD EPYC), summing to 18 min.", "BoltzTraP2, band interpolation and Boltzmann transport, 5 runs (36 atoms): from 3 s (12 bands, 36 irreducible k-points) to 10 s (13 bands, 1,160 irreducible k-points) on 4 vCPUs (AMD EPYC), summing to 23 s.", "Together these used 4.9 vCPU-hours."]}}